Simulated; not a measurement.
{"step": "RuCp2* → Ru(cyclo[CCHCHCHCH])(Cp)* + H*", "covered_by": "O*, 15 in the cell, or 8.9 a nm²", "abbreviations": {"Cp": "cyclopentadienyl, C5H5"}, "face": "Ru(10-15)", "about": "Part of a network of reactions for the thermal atomic layer deposition of Ru on itself. The slab was cut from the crystal at rev-vdW-DF2's lattice (a = 2.711, c = 4.276 Å), and is 7.2 Å thick, with its lowest 50% of atoms held. It has narrow (0001) terraces, between steps of both close-packed sorts. In rev-vdW-DF2's tests of this slab with Cl, CO and an adatom, a finer k-mesh than the energies' moved an energy of adsorption by up to 0.01 eV (0.6%), a wider cell (where the site was the same) by 0.01 eV (0.6%), and more held layers by 0.13 eV (7.0%), where the percentages are of those energies' mean size.", "method": "Plane-wave PAW DFT in our DFT code. rev-vdW-DF2 made the structures and vibrations, from starts that learned potentials proposed, and r²SCAN+rVV10, optB88-vdW and RPBE are single points on those structures. optB88-vdW is close kin to rev-vdW-DF2, so their agreement shows little. RPBE has no dispersion, so it binds large fragments too weakly, to the slab and to each other. A star marks what is adsorbed. Energies are electronic, with no zero-point energy unless they say so. PET-MAD ran with D3 dispersion. The slab is Ru100, with its lowest 50 atoms held, in a cell of 1.69 nm² by 25 Å, with a dipole correction. Its k-mesh is 2×2 shifted for structures and 2×2 shifted for energies, which are extrapolated from a Gaussian smearing of 0.2 eV. Each energy had a search for lower electronic states. rev-vdW-DF2's also tested for a magnet, and the other methods have spin only where it found one. In a bond or a structure the slab's atoms are marked (s) and the layer's (l), and z is from the slab's highest atom under the layer alone. Atoms count as bonded within 1.22 times the sum of their covalent radii plus 0.1 Å, and hollows of different stacking aren't told apart. Wavenumbers are with the slab held still, so by the reduced mass the stretch of a bond to one of its atoms is too low, by up to about half where that atom is much the lighter. The layer is held still too, so the stretch of a heavy atom's bond to one of its light atoms can be several times too low. The layer's copies are spectators, and whatever the equation names is added to them. Every structure has that same count, which stay whole on the slab but are arranged anew, and its energy is taken against the layer alone, as its own search arranged it, which needn't be the lowest way. What is added can squeeze the spectators into the rest of a small cell, which can cost more than on a wide face at this coverage. Only a metal atom that is added, bare or in a complex, may bond to spectators, and not if one of its ligands is their like. Any other bond to one counts as another species, and so as another step. Whether such a layer would form, or last at a process's temperature, isn't tested here. Each reactant and product is at its lowest found, in a cell of its own with the whole layer. But RuCp2* was sought by landing the free molecule, so a lower form may lie behind a barrier. A path may pass through such a form, and the values still count from the given one.", "the_layer_alone_in_rev-vdW-DF2": {"copies_by_their_bonds": {"O to 3 Ru": 12, "O to 2 Ru": 3}}, "search": "The learned potential PET-MAD began 18 scans and 40 guesses with the bonds half made, tried tops in 64 further arrangements of the spectators, and refined the lowest. A further search put DFT's top on the clean face among the spectators. Another search began from a low pose of RuCp2* that DFT had relaxed. DFT tried only the lowest few paths, and a lower one may exist. Moves between sites, of the spectators too, are taken to be faster than the step.", "known_errors": ["Against 15 barriers of small molecules on Ru, Rh, Ir and NiAl, derived from measurements (three are those of functionals that match molecular beams, one of them RPBE), the mean absolute error was 0.41 eV (46% of the mean size) in rev-vdW-DF2, 0.50 (55%) in r²SCAN+rVV10, 0.35 (39%) in optB88-vdW and 0.16 (18%) in RPBE. On average rev-vdW-DF2 put the 7 from the gas 0.56 eV (77%) too low, the 5 splittings on the surface 0.29 eV (31%) too low and the 3 recombinations 0.28 eV (22%) too high. In rev-vdW-DF2, 29 differences between them of over 0.2 eV (0.87 on average) were 58% off, and 86% had the right sign. So rev-vdW-DF2 missed our pass mark (0.2 eV and 25%, with differences under 50% off and 85% right in sign). RPBE met it. Trends between faces are barely tested. No measured case had a halogen, a precursor or a large ligand, or was on Mo or a silicide.", "In all 26 whole reactions that were checked against tabulated enthalpies (of metal halides, carbonyls and RuO₄), all four methods put the way from the gaseous precursor to the film too far uphill, by a mean 1.6 to 1.9 eV a molecule (47% to 57% of the mean size). Their spread doesn't show this error, and how it's shared among the steps is unknown.", "That check is of clean faces. Among spectators only two values were checked, water's binding among O on Ru and CO's barrier to burning among O on Rh (with 0.44 of a layer, against the measured 0.5), and the mean absolute error was 0.18 eV (20% of the mean size) in rev-vdW-DF2, 0.33 (37%) in r²SCAN+rVV10, 0.18 (21%) in optB88-vdW and 0.27 (30%) in RPBE. These are too few for a pass.", "A lower arrangement may exist. A fragment that is no step's reactant has seldom had such a start.", "Of 161 random states and tops on covered faces, a search twice as long from another seed found one lower by over 0.1 eV for 29 (18%), by 1.12 eV at most, and only a higher one for 25. It found one for 1 of the 2 that had none.", "In 14 random cases with no spin in the narrower cells, VASP's r²SCAN+rVV10 gave the saddles' heights over their two ends within 0.008 eV of this program's on average (1.0% of their mean size), and 0.04 eV at worst."], "outcome": "The top is a saddle that was converged on DFT's forces, with a negative curvature along its mode. DFT relaxations from its two sides gave the structures before and after it. Those could stop at 0.05 eV/Å, so either may be a shelf and no true minimum.", "top_above_the_reactants_eV": {"covered": {"rev-vdW-DF2": 0.84, "r²SCAN+rVV10": 0.89, "optB88-vdW": 0.87, "RPBE": 0.9, "range": "0.06 eV, 7% of their mean size (0.05 eV without RPBE)"}}, "top_above_the_free_molecule_eV": {"covered": {"rev-vdW-DF2": -1.41, "r²SCAN+rVV10": -2.02, "optB88-vdW": -1.32, "RPBE": 2.05, "range": "4.07 eV, 239% of their mean size (0.70 eV without RPBE)", "signs": "differ, but only by RPBE's"}, "clean": {"rev-vdW-DF2": -3.35, "r²SCAN+rVV10": -3.7, "optB88-vdW": -3.15, "RPBE": -0.73}}, "rise_of_the_top_from_the_clean_face_eV": {"rev-vdW-DF2": 1.94, "r²SCAN+rVV10": 1.68, "optB88-vdW": 1.84, "RPBE": 2.78, "range": "1.10 eV, 53% of their mean size (0.26 eV without RPBE)", "signs": "agree"}, "entrance": "PET-MAD pressed the molecule through the layer onto the slab and lifted it off in several ways, and DFT relaxed only the highest point of the lowest one or two, with the height of its centre held and springs that keep its bonds from stretching far, which can raise it. A point whose layer then moved by over 0.8 Å is passed over, so the easiest way in may be lower. It lay 3.7 Å from the slab, and at -0.45 eV against the free molecule in rev-vdW-DF2. So no clear barrier over the gas was seen, but the potential may hide one further in.", "rates": {"about": "By transition-state theory, at kT/h over the highest in free energy of the top and the two sides, with no tunnelling, diffusion or count of equivalent paths. Where two fragments meet, a constant is per site, and is to be multiplied by both coverages. The adsorbate's atoms vibrate harmonically on a rigid slab, with imaginary modes and those under 50 cm⁻¹ raised to that, which understates the entropy of what is loosely bound. They leave out the layer's own vibrations and the entropy of its arrangements. The products apart have no energy here, so no rise to them is counted.", "°C": [200, 300, 400], "forward": {"rev-vdW-DF2_zero_point_change_to_the_top_eV": -0.18, "rev-vdW-DF2_prefactor_over_the_top_at_300_°C_per_s": "4.1e+13", "log10_rate_constant_per_s": {"rev-vdW-DF2": [6.4, 7.8, 8.7], "r²SCAN+rVV10": [5.9, 7.3, 8.4], "optB88-vdW": [6.1, 7.5, 8.5], "RPBE": [5.7, 7.2, 8.3], "range": [0.7, 0.6, 0.4], "range_without_RPBE": [0.5, 0.5, 0.3]}}, "from_the_gas": {"about": "Of an ideal gas that is trapped at every collision, and then either leaves or takes this step, on 15 sites a nm². It assumes a free way to where the path begins, which may be a ready hole in the layer, so the real chance may be orders of magnitude lower.", "collisions_per_site_and_s_at_10_Pa": [5300.0, 4800.0, 4500.0], "log10_chance_per_collision_if_the_way_in_is_free": {"rev-vdW-DF2": [0.0, 0.0, 0.0], "r²SCAN+rVV10": [0.0, 0.0, 0.0], "optB88-vdW": [0.0, 0.0, 0.0], "RPBE": [-23.9, -20.3, -17.7], "range": [23.9, 20.3, 17.7], "range_without_RPBE": [0.0, 0.0, 0.0]}}}, "in_rev-vdW-DF2": {"apart": {"RuCp2*": "Ru to 5 Ru; C to 1 Ru (×6); C to 2 Ru"}, "along_the_path": {"before": {"eV_against_the_top_on_the_structures_mesh": -0.85, "parting_C20–H21_Å": 1.1, "bonded": "Ru to 5 Ru; C to 1 Ru (×6); C to 2 Ru"}, "top": {"eV_against_the_top_on_the_structures_mesh": 0.0, "parting_C20–H21_Å": 1.66, "bonded": "Ru to 5 Ru; C to 1 Ru (×4); C to 2 Ru; C to 3 Ru; H to 1 Ru"}, "after": {"eV_against_the_top_on_the_structures_mesh": -0.11, "parting_C20–H21_Å": 2.21, "bonded": "Ru to 5 Ru; C to 1 Ru (×4); C to 2 Ru; C to 3 Ru; H to 1 Ru"}}, "at_the_top": {"bonds_to_the_slab_Å": {"Ru1–Ru(s)": [2.49, 2.51, 2.58, 2.6, 2.63], "C2–Ru(s)": [2.25], "C8–Ru(s)": [2.37], "C10–Ru(s)": [2.34, 2.5], "C12–Ru(s)": [2.21], "C18–Ru(s)": [2.23], "C20–Ru(s)": [2.1, 2.4, 2.52], "H21–Ru(s)": [1.65]}, "own_bonds_Å": {"C2–C4": 1.44, "C4–C6": 1.39, "Ru1–C8": 2.43, "C6–C8": 1.45, "C2–C10": 1.46, "C8–C10": 1.46, "Ru1–C14": 2.52, "C12–C14": 1.46, "C14–C16": 1.4, "C16–C18": 1.46, "C12–C20": 1.45, "C18–C20": 1.5}, "bader_charge_e": -0.25, "bader_charges_e": {"Ru1": 0.22, "C2": -0.12, "C4": -0.01, "C6": -0.09, "C8": -0.17, "C10": -0.14, "C12": -0.14, "C14": -0.11, "C16": -0.05, "C18": -0.14, "C20": -0.24}, "work_function_eV": {"the_layer_alone": 5.91, "with_it": 5.12}, "wavenumbers_cm-1": "698i 77 101 103 116 122 163 166 173 188 220 240 252 257 289 317 491 563 563 579 582 661 693 729 750 758 781 790 799 801 808 861 869 898 949 957 969 986 1021 1026 1045 1049 1077 1105 1193 1225 1259 1260 1297 1310 1362 1398 1415 1855 2968 3034 3041 3053 3073 3087 3105 3114 3136", "to_the_nearest_spectators_Å": ["H13–O(l) 2.00", "H5–O(l) 2.58", "H5–O(l) 2.67"], "structure_Å": "Ru1 0.00 0.00 0.49; C2 -0.86 3.94 1.87; H3 -1.04 4.95 2.25; C4 -1.85 2.90 1.96; H5 -2.93 3.07 1.97; C6 -1.23 1.67 2.11; H7 -1.76 0.74 2.32; C8 0.20 1.86 2.04; H9 0.95 1.23 2.54; C10 0.45 3.30 1.91; H11 1.35 3.77 2.29; C12 -0.14 -3.27 1.22; H13 -1.03 -3.74 1.65; C14 0.38 -2.07 1.88; H15 -0.21 -1.50 2.61; C16 1.77 -2.17 1.90; H17 2.45 -1.55 2.50; C18 2.21 -3.33 1.15; H19 2.96 -4.00 1.59; C20 0.97 -4.01 0.65; H21 1.12 -5.65 0.87; Ru(s) -0.80 1.30 -1.62; Ru(s) 0.55 -1.15 -1.68; Ru(s) -2.00 -0.99 -0.82; Ru(s) 1.05 2.33 -0.13; Ru(s) 2.39 -0.15 -0.17; Ru(s) -0.10 4.61 -0.15; Ru(s) -0.74 -3.35 -0.91; Ru(s) 3.73 -2.46 -0.23; Ru(s) 1.82 -3.48 -1.67; Ru(s) 0.59 -5.57 -0.69; O(l) -2.88 -4.41 1.25; O(l) -4.12 0.99 1.00; O(l) -5.41 3.42 1.04"}}, "notes": ["The two faces' tops are bound in unlike ways, so their difference includes a change of path.", "Where a top lies below the reactants or the products, the barrier is only the rise to the higher of those.", "In RPBE the reactant lies above the free molecule at this structure, so barriers and rates from that state mean little there."], "doubts": ["Some of these results are doubtful; see the notes after them."], "notes_on_the_results": {"doubts": ["RuCp2* has a ring that lies on the surface, and holds its Ru by only one carbon, so it's well on the way to splitting.", "In rev-vdW-DF2 1 of 2 starts of RuCp2* on the clean face didn't stay as they were. The lowest of those became Ru(Cp)* + (Cp)*, 1.53 eV below the given state, which may be short-lived."]}, "run_times": ["a search for a fragment's layers with the learned potential PET-MAD (140 atoms): 4,876 s on 16 vCPUs (AMD EPYC).", "anneals by molecular dynamics, and relaxations with a learned potential, and not DFT (115 atoms): 141 s on one shared H100.", "relaxations with a learned potential, and not DFT (115 atoms): 2 s on one shared H100.", "rev-vdW-DF2 relaxation of a slab in our DFT code, 5 runs (115 atoms): 202 to 586 s each on 16 vCPUs (AMD EPYC, Intel Xeon).", "rev-vdW-DF2 single point on a slab in our DFT code, with a search for lower electronic states, 4 runs (115 to 136 atoms): 98 to 1,432 s each on 16 vCPUs (AMD EPYC, Intel Xeon).", "a search for a fragment's poses with the learned potential PET-MAD (121 atoms): 1,152 s on 16 vCPUs (AMD EPYC).", "a search for a step's saddles with the learned potential PET-MAD, 4 runs (121 to 136 atoms): 624 to 2,760 s each on 16 vCPUs (AMD EPYC).", "a search for a fragment's poses among spectators with the learned potential PET-MAD (136 atoms): 2,129 s on 16 vCPUs (Intel Xeon).", "rev-vdW-DF2 search for a saddle and its ends in our DFT code, with the learned potential PET-MAD choosing the steps, 4 runs (136 atoms): 1,380 to 2,990 s each on 16 vCPUs (AMD EPYC, Intel Xeon).", "r²SCAN+rVV10 single point on a slab in our DFT code, with a search for lower electronic states, 2 runs (115 to 136 atoms): 477 to 505 s each on 16 vCPUs (AMD EPYC).", "optB88-vdW single point on a slab in our DFT code, with a search for lower electronic states, 2 runs (115 to 136 atoms): 79 to 102 s each on 16 vCPUs (AMD EPYC).", "RPBE single point on a slab in our DFT code, with a search for lower electronic states, 2 runs (115 to 136 atoms): 58 to 155 s each on 16 vCPUs (AMD EPYC, Intel Xeon).", "rev-vdW-DF2 force constants of an adsorbate by finite differences in our DFT code, 4 runs (136 atoms): 1,970 to 3,171 s each on 16 vCPUs (AMD EPYC, Intel Xeon)."]}